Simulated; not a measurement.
{"material": "RhPb₂ on Si(111)", "family": "metallic compounds on silicon and germanium", "design": {"semiconductor": "Si", "face": "(111)", "contact": "RhPb2"}, "name": "RhPb₂ on Si(111)", "semiconductor": "Si", "semiconductor_face": "(111)", "contact": "RhPb2", "contact_structure": "relaxed from COD 1524519", "contact_space_group": "I4/mcm", "spin": "none, so any magnetic order is left out", "terminating_element": null, "segregated_element": null, "method": "Periodic cells of alternating semiconductor and contact, each with two interfaces and its own orientation of the contact, which takes the strain. The learned potential PET-MAD chose each cell's endings and arrangement. Our DFT code then relaxed all but the semiconductor's middle in r²SCAN (PAW, 480 eV). A barrier joins r²SCAN's Fermi level to the bulk's HSE06 band edges through the electrostatic potential in that middle, with spin–orbit coupling in the valence edge. It and the interface energy are means of the cell's two interfaces. The interface energy is against the bulk semiconductor and the strained contact, whose strain energy is the learned potential's, at the chemical potentials given, which are in the middle of any range that is left free, and against the pure element for any added atoms. That with no reservoir has each cell at the potentials that favour it least, of those that the two crystals allow. A relaxation has settled once its forces are under 0.12 eV/Å and the next step promises under 0.03 eV, or once they are under 0.35 eV/Å and two steps have gained under 0.03 eV.", "check_against_measurements": {"summary": "This method failed its comparison with measurements on such contacts. Against published barriers of 12 compound contacts on Si and Ge, half of them sputtered nitrides and most with one reading, it was 0.30 eV off (root mean square). The difference between two contacts was 0.36 eV off, which is worse than the 0.26 eV of predicting none, and had the right sign in only 7 of 18 pairs that differ by 0.2 eV or more. Three of the nitrides, including the worst miss, had an amorphous layer at the interface, which the calculation lacks, but it fails without them too. SiGe and interface energies are unchecked. So these values are this method's, and aren't known to be a real contact's.", "properties": {}}, "notes": ["every interface is clean and at 0 K; the search lets the outer 3 to 4 Å of each crystal mix, which for a reactive metal can take up most or all of the contact, as that may be only 11 Å thick", "the search is short and can miss the lowest arrangement, and the barriers have no image lowering or band bending", "the k-mesh is shifted to leave out the zone's centre, so states at a band's very edge aren't sampled; a negative barrier means that the Fermi level lies in the band, and its size is rough", "VASP supplied the band edges' small steps from the k-mesh to the true extrema, and the spin–orbit shift"], "caution": "Some of these results are doubtful; see the notes after them.", "electron_barrier_eV": 0.68, "hole_barrier_eV": 0.43, "hse06_band_gap_eV": 1.12, "interface_energy_J_per_m2": -0.05, "interface_energy_with_no_reservoir_J_per_m2": 0.07, "values_are": "means over the cells", "cells_without_a_result": 0, "barrier_standard_error_eV": 0.1, "barrier_standard_error_is": "from the 0.14 eV by which such a contact's cells usually scatter", "chemical_potentials_against_the_elements_eV": {"Si": 0.0, "Rh": -0.17, "Pb": -0.08}, "cells": [{"contact_face": "(100)", "contact_strains_percent": [-0.9, -1.9], "area_angstrom2": 76.9, "formula": "Pb32Rh24Si90", "electron_barrier_eV": 0.63, "hole_barrier_eV": 0.49, "interface_energy_J_per_m2": -0.13, "rough_electron_barriers_at_the_semiconductors_upper_and_lower_faces_from_the_field_in_its_middle_eV": [0.72, 0.53], "depth_of_the_deepest_atom_whose_bonding_differs_from_the_bulks_angstrom": 3.8, "k_mesh": [4, 2, 1], "largest_force_eV_per_angstrom": 0.168, "relaxation_settled": true, "thickest_mixed_layer_angstrom": 1.2, "contact_atoms": 56, "contact_atoms_over_3.6_angstrom_from_the_semiconductors": 31, "structure_from_the_learned_potential": {"lattice_angstrom": [[0.0, 6.662, 0.0], [-11.539, 0.0, 0.0], [-2.1, -2.904, 38.828]], "species": ["Pb", "Pb", "Pb", "Pb", "Pb", "Pb", "Pb", "Pb", "Rh", "Rh", "Rh", "Si", "Si", "Rh", "Si", "Si", "Si", "Si", "Rh", "Rh", "Si", "Si", "Si", "Si", "Si", "Si", "Si", "Si", "Si", "Si", "Si", "Si", "Si", "Si", "Si", "Si", "Si", "Si", "Si", "Si", "Si", "Si", "Si", "Si", "Si", "Si", "Si", "Si", "Si", "Si", "Si", "Si", "Si", "Si", "Si", "Si", "Si", "Si", "Si", "Si", "Si", "Si", "Si", "Si", "Si", "Si", "Si", "Si", "Si", "Si", "Si", "Si", "Si", "Si", "Si", "Si", "Si", "Si", "Si", "Si", "Si", "Si", "Si", "Si", "Si", "Si", "Si", "Si", "Si", "Si", "Si", "Si", "Si", "Si", "Si", "Si", "Si", "Si", "Rh", "Si", "Rh", "Rh", "Rh", "Rh", "Si", "Si", "Si", "Si", "Si", "Rh", "Pb", "Pb", "Pb", "Pb", "Pb", "Pb", "Pb", "Pb", "Rh", "Rh", "Rh", "Rh", "Pb", "Pb", "Pb", "Pb", "Pb", "Pb", "Pb", "Pb", "Rh", "Rh", "Rh", "Rh", "Pb", "Pb", "Pb", "Pb", "Pb", "Pb", "Pb", "Pb", "Rh", "Rh", "Rh", "Rh"], "cartesian_positions_angstrom": [[-9.5, 4.366, -14.167], [-0.6, 0.133, -14.168], [-3.474, 4.44, -14.138], [-6.611, 0.12, -14.111], [-3.599, 1.125, -13.166], [-6.542, 3.344, -12.982], [-9.382, 1.32, -12.54], [-0.826, 3.182, -12.416], [-10.883, 5.538, -12.016], [-7.986, 5.542, -11.945], [-2.334, 5.66, -11.792], [-3.154, 3.866, -10.554], [-0.622, 0.206, -10.61], [-5.504, 4.369, -10.577], [-6.569, 6.617, -10.498], [-9.48, 4.624, -10.417], [-5.17, 2.013, -10.62], [-4.045, 6.251, -10.287], [-2.684, 1.603, -10.601], [-9.698, 0.211, -9.815], [-2.034, 3.298, -8.384], [-9.619, 3.458, -8.328], [-5.763, 3.428, -8.383], [-7.624, 6.673, -8.336], [-11.56, 6.64, -8.267], [-3.841, -0.012, -8.029], [-9.592, 1.203, -7.569], [-0.078, 4.419, -7.515], [-1.901, 1.14, -7.452], [-5.776, 1.208, -7.458], [-7.68, 4.478, -7.458], [-3.869, 4.396, -7.394], [-5.77, 1.11, -5.104], [-7.693, 4.442, -5.104], [-1.923, 1.11, -5.104], [-3.846, 4.442, -5.104], [-9.616, 1.11, -5.104], [0.0, 4.442, -5.104], [-3.846, 2.221, -4.318], [-5.77, 5.552, -4.318], [0.0, 2.221, -4.318], [-1.923, 5.552, -4.318], [-7.693, 2.221, -4.318], [-9.616, 5.552, -4.318], [-3.846, 2.221, -1.963], [-5.77, 5.552, -1.963], [0.0, 2.221, -1.963], [-1.923, 5.552, -1.963], [-7.693, 2.221, -1.963], [-9.616, 5.552, -1.963], [-1.923, 3.331, -1.178], [-3.846, 6.662, -1.178], [-9.616, 3.331, -1.178], [0.0, 6.662, -1.178], [-5.77, 3.331, -1.178], [-7.693, 6.662, -1.178], [-1.923, 3.331, 1.178], [-3.846, 6.662, 1.178], [-9.616, 3.331, 1.178], [0.0, 6.662, 1.178], [-5.77, 3.331, 1.178], [-7.693, 6.662, 1.178], [0.0, 4.442, 1.963], [-1.923, 1.11, 1.963], [-7.693, 4.442, 1.963], [-9.616, 1.11, 1.963], [-3.846, 4.442, 1.963], [-5.77, 1.11, 1.963], [0.0, 4.442, 4.318], [-1.923, 1.11, 4.318], [-7.693, 4.442, 4.318], [-9.616, 1.11, 4.318], [-3.846, 4.442, 4.318], [-5.77, 1.11, 4.318], [-9.616, 5.552, 5.104], [0.0, 2.221, 5.104], [-5.77, 5.552, 5.104], [-7.693, 2.221, 5.104], [-1.923, 5.552, 5.104], [-3.846, 2.221, 5.104], [-7.756, 2.238, 7.427], [-9.606, 5.553, 7.448], [-0.034, 2.207, 7.45], [-1.92, 5.571, 7.473], [-5.752, 5.584, 7.487], [-3.823, 2.187, 7.498], [-5.796, 3.308, 8.118], [-7.7, 0.04, 8.235], [-9.695, 3.34, 8.242], [-11.504, 6.648, 8.258], [-1.909, 3.37, 8.28], [-3.828, 6.624, 8.39], [-5.716, 2.904, 10.384], [-7.698, 0.533, 10.539], [-9.971, 3.32, 10.596], [-11.254, 6.538, 10.615], [-1.784, 3.618, 10.642], [-3.944, 6.418, 10.81], [-7.893, 2.752, 11.478], [-3.921, 4.045, 11.487], [-9.253, 5.45, 11.601], [-0.287, 2.026, 11.63], [-5.708, 0.956, 11.768], [-1.697, 6.034, 11.786], [-9.601, 1.175, 12.028], [-6.897, 5.507, 12.101], [-11.473, 4.44, 12.231], [-2.596, 1.547, 12.226], [-6.091, 3.423, 12.812], [-4.062, 2.736, 13.584], [-11.543, 0.444, 14.253], [-2.774, 5.074, 14.365], [-8.624, 4.765, 14.426], [-5.601, 0.356, 14.483], [-11.499, 3.876, 15.44], [-8.585, 1.452, 15.45], [-2.734, 1.565, 15.714], [-5.634, 3.813, 15.762], [-10.01, 5.998, 16.775], [-4.221, 6.045, 16.799], [-7.112, 6.031, 16.687], [-1.354, 6.001, 16.767], [-8.574, 3.738, 17.8], [-2.784, 3.789, 17.861], [-11.421, 1.62, 17.769], [-5.684, 1.579, 17.897], [-11.434, 4.906, 18.994], [-5.7, 4.931, 19.061], [-8.572, 0.46, 18.984], [-2.769, 0.458, 19.06], [-1.333, 2.682, 20.129], [-7.123, 2.692, 20.147], [-10.003, 2.701, 20.164], [-4.215, 2.691, 20.17], [-11.428, 0.465, 21.213], [-5.67, 0.464, 21.304], [-2.782, 4.896, 21.244], [-8.565, 4.943, 21.267], [-2.786, 1.61, 22.503], [-8.562, 1.655, 22.469], [-11.42, 3.752, 22.498], [-5.677, 3.769, 22.433], [-4.181, 6.022, 23.558], [-10.011, 6.062, 23.516], [-1.319, 5.987, 23.37], [-7.136, 6.087, 23.605]]}, "structure_relaxed_in_r2scan": {"lattice_angstrom": [[0.0, 6.662, 0.0], [-11.539, 0.0, 0.0], [-2.119, -2.907, 38.771]], "species": ["Pb", "Pb", "Pb", "Pb", "Pb", "Pb", "Pb", "Pb", "Rh", "Rh", "Rh", "Si", "Si", "Rh", "Si", "Si", "Si", "Si", "Rh", "Rh", "Si", "Si", "Si", "Si", "Si", "Si", "Si", "Si", "Si", "Si", "Si", "Si", "Si", "Si", "Si", "Si", "Si", "Si", "Si", "Si", "Si", "Si", "Si", "Si", "Si", "Si", "Si", "Si", "Si", "Si", "Si", "Si", "Si", "Si", "Si", "Si", "Si", "Si", "Si", "Si", "Si", "Si", "Si", "Si", "Si", "Si", "Si", "Si", "Si", "Si", "Si", "Si", "Si", "Si", "Si", "Si", "Si", "Si", "Si", "Si", "Si", "Si", "Si", "Si", "Si", "Si", "Si", "Si", "Si", "Si", "Si", "Si", "Si", "Si", "Si", "Si", "Si", "Si", "Rh", "Si", "Rh", "Rh", "Rh", "Rh", "Si", "Si", "Si", "Si", "Si", "Rh", "Pb", "Pb", "Pb", "Pb", "Pb", "Pb", "Pb", "Pb", "Rh", "Rh", "Rh", "Rh", "Pb", "Pb", "Pb", "Pb", "Pb", "Pb", "Pb", "Pb", "Rh", "Rh", "Rh", "Rh", "Pb", "Pb", "Pb", "Pb", "Pb", "Pb", "Pb", "Pb", "Rh", "Rh", "Rh", "Rh"], "cartesian_positions_angstrom": [[-9.508, 4.326, -14.169], [-0.452, 0.251, -14.144], [-3.453, 4.482, -14.07], [-6.618, 0.15, -14.08], [-3.487, 1.146, -13.051], [-6.533, 3.348, -13.02], [-9.306, 1.362, -12.403], [-0.77, 3.168, -12.283], [-10.874, 5.568, -12.013], [-7.996, 5.491, -11.938], [-2.366, 5.628, -11.66], [-3.247, 3.784, -10.598], [-0.641, 0.124, -10.531], [-5.574, 4.327, -10.587], [-6.673, 6.592, -10.435], [-9.495, 4.597, -10.424], [-5.25, 1.972, -10.492], [-4.175, 6.193, -10.315], [-2.797, 1.542, -10.298], [-9.632, 0.183, -9.811], [-2.047, 3.27, -8.41], [-9.635, 3.451, -8.313], [-5.788, 3.454, -8.348], [-7.619, 6.685, -8.255], [-11.554, 6.625, -8.238], [-3.853, 0.034, -8.06], [-9.597, 1.192, -7.558], [-0.098, 4.404, -7.519], [-1.898, 1.136, -7.449], [-5.777, 1.234, -7.436], [-7.702, 4.478, -7.444], [-3.868, 4.415, -7.418], [-5.77, 1.11, -5.104], [-7.693, 4.442, -5.104], [-1.923, 1.11, -5.104], [-3.846, 4.442, -5.104], [-9.616, 1.11, -5.104], [0.0, 4.442, -5.104], [-3.846, 2.221, -4.318], [-5.77, 5.552, -4.318], [0.0, 2.221, -4.318], [-1.923, 5.552, -4.318], [-7.693, 2.221, -4.318], [-9.616, 5.552, -4.318], [-3.846, 2.221, -1.963], [-5.77, 5.552, -1.963], [0.0, 2.221, -1.963], [-1.923, 5.552, -1.963], [-7.693, 2.221, -1.963], [-9.616, 5.552, -1.963], [-1.923, 3.331, -1.178], [-3.846, 6.662, -1.178], [-9.616, 3.331, -1.178], [0.0, 6.662, -1.178], [-5.77, 3.331, -1.178], [-7.693, 6.662, -1.178], [-1.923, 3.331, 1.178], [-3.846, 6.662, 1.178], [-9.616, 3.331, 1.178], [0.0, 6.662, 1.178], [-5.77, 3.331, 1.178], [-7.693, 6.662, 1.178], [0.0, 4.442, 1.963], [-1.923, 1.11, 1.963], [-7.693, 4.442, 1.963], [-9.616, 1.11, 1.963], [-3.846, 4.442, 1.963], [-5.77, 1.11, 1.963], [0.0, 4.442, 4.318], [-1.923, 1.11, 4.318], [-7.693, 4.442, 4.318], [-9.616, 1.11, 4.318], [-3.846, 4.442, 4.318], [-5.77, 1.11, 4.318], [-9.616, 5.552, 5.104], [0.0, 2.221, 5.104], [-5.77, 5.552, 5.104], [-7.693, 2.221, 5.104], [-1.923, 5.552, 5.104], [-3.846, 2.221, 5.104], [-7.758, 2.232, 7.426], [-9.594, 5.552, 7.464], [-0.022, 2.202, 7.455], [-1.893, 5.564, 7.467], [-5.747, 5.588, 7.482], [-3.815, 2.195, 7.493], [-5.797, 3.314, 8.095], [-7.686, 0.041, 8.251], [-9.686, 3.332, 8.255], [-11.491, 6.643, 8.274], [-1.895, 3.366, 8.267], [-3.811, 6.62, 8.344], [-5.802, 2.894, 10.354], [-7.658, 0.517, 10.554], [-9.905, 3.259, 10.616], [-11.249, 6.497, 10.634], [-1.75, 3.588, 10.629], [-3.888, 6.427, 10.728], [-7.859, 2.689, 11.598], [-3.899, 4.053, 11.418], [-9.229, 5.393, 11.636], [-0.285, 1.992, 11.641], [-5.598, 0.994, 11.755], [-1.7, 5.953, 11.785], [-9.584, 1.111, 12.053], [-6.836, 5.57, 12.09], [-11.434, 4.398, 12.264], [-2.659, 1.52, 12.122], [-5.996, 3.505, 12.76], [-4.002, 2.777, 13.551], [-11.615, 0.479, 14.213], [-2.828, 5.143, 14.341], [-8.633, 4.842, 14.366], [-5.638, 0.397, 14.485], [-11.527, 3.896, 15.359], [-8.616, 1.527, 15.366], [-2.793, 1.542, 15.695], [-5.659, 3.83, 15.726], [-10.067, 6.05, 16.611], [-4.289, 6.072, 16.898], [-7.16, 6.051, 16.612], [-1.407, 5.962, 16.699], [-8.624, 3.782, 17.729], [-2.834, 3.813, 17.841], [-11.466, 1.616, 17.671], [-5.711, 1.612, 17.895], [-11.44, 4.932, 18.896], [-5.737, 4.935, 19.071], [-8.59, 0.487, 18.9], [-2.811, 0.496, 19.042], [-1.329, 2.688, 19.974], [-7.144, 2.675, 20.102], [-10.041, 2.731, 20.121], [-4.222, 2.701, 20.288], [-11.42, 0.494, 21.094], [-5.659, 0.465, 21.349], [-2.79, 4.902, 21.185], [-8.572, 4.934, 21.195], [-2.8, 1.655, 22.536], [-8.548, 1.644, 22.421], [-11.436, 3.742, 22.427], [-5.706, 3.827, 22.452], [-4.138, 6.065, 23.647], [-9.991, 6.065, 23.38], [-1.306, 6.051, 23.186], [-7.086, 6.081, 23.708]]}}, {"contact_face": "(301)", "contact_strains_percent": [1.8, -0.9], "area_angstrom2": 64.1, "formula": "Pb22Rh16Si82", "electron_barrier_eV": 0.74, "hole_barrier_eV": 0.38, "interface_energy_J_per_m2": 0.03, "rough_electron_barriers_at_the_semiconductors_upper_and_lower_faces_from_the_field_in_its_middle_eV": [0.86, 0.63], "k_mesh": [4, 4, 1], "largest_force_eV_per_angstrom": 0.061, "relaxation_settled": true, "thickest_mixed_layer_angstrom": 1.5, "contact_atoms": 38, "contact_atoms_over_3.6_angstrom_from_the_semiconductors": 19, "structure_from_the_learned_potential": {"lattice_angstrom": [[0.0, 6.662, 0.0], [-9.616, -3.331, 0.0], [0.122, 2.842, 38.661]], "species": ["Rh", "Pb", "Pb", "Pb", "Rh", "Pb", "Rh", "Pb", "Pb", "Si", "Rh", "Rh", "Si", "Si", "Rh", "Si", "Si", "Si", "Si", "Si", "Si", "Si", "Si", "Si", "Si", "Si", "Si", "Si", "Si", "Si", "Si", "Si", "Si", "Si", "Si", "Si", "Si", "Si", "Si", "Si", "Si", "Si", "Si", "Si", "Si", "Si", "Si", "Si", "Si", "Si", "Si", "Si", "Si", "Si", "Si", "Si", "Si", "Si", "Si", "Si", "Si", "Si", "Si", "Si", "Si", "Si", "Si", "Si", "Si", "Si", "Si", "Si", "Si", "Si", "Si", "Si", "Si", "Si", "Si", "Si", "Si", "Si", "Si", "Si", "Si", "Si", "Si", "Si", "Si", "Rh", "Si", "Rh", "Si", "Si", "Rh", "Rh", "Si", "Si", "Rh", "Pb", "Pb", "Pb", "Pb", "Pb", "Pb", "Rh", "Pb", "Pb", "Rh", "Pb", "Pb", "Rh", "Pb", "Pb", "Rh", "Pb", "Pb", "Rh", "Pb", "Pb"], "cartesian_positions_angstrom": [[-5.724, 0.186, -17.337], [-0.668, 1.16, -16.705], [-3.853, 2.524, -16.672], [-6.594, -2.035, -15.913], [-8.283, 0.125, -15.853], [-3.486, -0.392, -15.63], [-1.357, 3.312, -15.084], [-9.604, 2.25, -14.504], [-6.278, 1.088, -14.218], [-9.116, -1.083, -13.955], [-3.826, 2.374, -13.805], [-7.576, 3.673, -13.484], [-2.647, 4.335, -13.464], [-5.285, 4.125, -13.362], [-4.108, -0.512, -12.94], [-9.57, -1.074, -11.563], [-7.642, 2.332, -11.482], [-3.843, 2.185, -11.474], [-1.987, 5.528, -11.425], [-5.75, -1.17, -11.283], [-0.002, 0.029, -10.718], [-7.688, 0.05, -10.714], [-1.911, 3.289, -10.647], [-3.83, 0.025, -10.52], [-5.732, 3.272, -10.483], [-7.693, 0.013, -8.317], [-0.017, 6.666, -8.316], [-1.898, 3.324, -8.273], [-3.841, -0.0, -8.18], [-5.757, 3.324, -8.164], [-7.71, -2.21, -7.485], [-9.605, 1.121, -7.483], [-1.906, 1.117, -7.456], [-3.817, 4.428, -7.45], [-5.784, 1.096, -7.446], [-7.693, -2.221, -5.104], [-3.846, 4.442, -5.104], [-5.77, 1.11, -5.104], [0.0, 4.442, -5.104], [-1.923, 1.11, -5.104], [-5.77, -1.11, -4.318], [-1.923, 5.552, -4.318], [-3.846, 2.221, -4.318], [-7.693, 2.221, -4.318], [0.0, 2.221, -4.318], [-5.77, -1.11, -1.963], [-1.923, 5.552, -1.963], [-3.846, 2.221, -1.963], [-7.693, 2.221, -1.963], [0.0, 2.221, -1.963], [-3.846, 0.0, -1.178], [0.0, 6.662, -1.178], [-1.923, 3.331, -1.178], [-5.77, 3.331, -1.178], [-7.693, 0.0, -1.178], [-3.846, 0.0, 1.178], [0.0, 6.662, 1.178], [-1.923, 3.331, 1.178], [-5.77, 3.331, 1.178], [-7.693, 0.0, 1.178], [-1.923, 1.11, 1.963], [-7.693, -2.221, 1.963], [0.0, 4.442, 1.963], [-3.846, 4.442, 1.963], [-5.77, 1.11, 1.963], [-1.923, 1.11, 4.318], [-7.693, -2.221, 4.318], [0.0, 4.442, 4.318], [-3.846, 4.442, 4.318], [-5.77, 1.11, 4.318], [0.0, 2.221, 5.104], [-5.77, -1.11, 5.104], [-7.693, 2.221, 5.104], [-1.923, 5.552, 5.104], [-3.846, 2.221, 5.104], [-7.715, 2.206, 7.438], [-5.772, -1.058, 7.464], [-1.95, 5.516, 7.463], [-3.778, 2.272, 7.47], [-0.019, 2.177, 7.492], [-5.771, 3.358, 8.134], [-3.843, 0.052, 8.242], [-7.723, -0.007, 8.253], [-0.034, 6.583, 8.262], [-1.848, 3.349, 8.458], [-5.759, 3.528, 10.455], [-0.198, 5.728, 10.49], [-3.812, 0.534, 10.564], [-8.136, 0.24, 10.572], [-0.98, 3.37, 10.728], [-3.333, 2.904, 10.788], [-7.578, 2.473, 11.475], [-5.939, 0.717, 11.614], [-8.916, -1.974, 11.642], [-2.29, 5.804, 11.731], [-6.638, -1.475, 11.872], [-1.684, 1.367, 11.938], [-4.318, 4.794, 12.179], [-2.738, 3.188, 13.122], [-0.255, 4.947, 13.536], [-5.77, 2.767, 13.726], [-3.218, 0.527, 14.315], [-0.074, 1.725, 14.485], [-6.186, -1.099, 15.561], [-2.868, 4.208, 15.702], [-1.104, -0.285, 16.235], [-8.929, 0.815, 16.717], [-5.751, 1.833, 16.816], [-3.961, -0.383, 17.258], [-2.152, 1.913, 17.684], [-8.561, -2.483, 17.709], [-6.756, -0.357, 18.385], [-4.967, 4.157, 18.792], [-1.72, 5.217, 18.825], [-9.569, -0.378, 19.368], [-7.824, 1.903, 19.828], [-4.529, 0.82, 19.831], [-2.798, 3.052, 20.328], [-0.982, 0.769, 20.951], [-7.412, -1.509, 20.963]]}, "structure_relaxed_in_r2scan": {"lattice_angstrom": [[0.0, 6.662, 0.0], [-9.616, -3.331, 0.0], [0.128, 2.858, 38.599]], "species": ["Rh", "Pb", "Pb", "Pb", "Rh", "Pb", "Rh", "Pb", "Pb", "Si", "Rh", "Rh", "Si", "Si", "Rh", "Si", "Si", "Si", "Si", "Si", "Si", "Si", "Si", "Si", "Si", "Si", "Si", "Si", "Si", "Si", "Si", "Si", "Si", "Si", "Si", "Si", "Si", "Si", "Si", "Si", "Si", "Si", "Si", "Si", "Si", "Si", "Si", "Si", "Si", "Si", "Si", "Si", "Si", "Si", "Si", "Si", "Si", "Si", "Si", "Si", "Si", "Si", "Si", "Si", "Si", "Si", "Si", "Si", "Si", "Si", "Si", "Si", "Si", "Si", "Si", "Si", "Si", "Si", "Si", "Si", "Si", "Si", "Si", "Si", "Si", "Si", "Si", "Si", "Si", "Rh", "Si", "Rh", "Si", "Si", "Rh", "Rh", "Si", "Si", "Rh", "Pb", "Pb", "Pb", "Pb", "Pb", "Pb", "Rh", "Pb", "Pb", "Rh", "Pb", "Pb", "Rh", "Pb", "Pb", "Rh", "Pb", "Pb", "Rh", "Pb", "Pb"], "cartesian_positions_angstrom": [[-5.71, 0.194, -17.313], [-0.713, 1.17, -16.747], [-3.894, 2.51, -16.668], [-6.508, -2.088, -15.929], [-8.233, 0.022, -15.701], [-3.519, -0.417, -15.64], [-1.383, 3.307, -15.116], [-9.589, 2.214, -14.556], [-6.261, 1.024, -14.147], [-9.229, -1.1, -13.892], [-3.833, 2.352, -13.767], [-7.631, 3.686, -13.531], [-2.628, 4.293, -13.444], [-5.295, 4.106, -13.342], [-4.049, -0.545, -12.905], [-9.6, -1.072, -11.508], [-7.644, 2.368, -11.5], [-3.861, 2.218, -11.436], [-1.998, 5.541, -11.435], [-5.768, -1.168, -11.28], [-0.011, 0.02, -10.713], [-7.695, 0.073, -10.738], [-1.931, 3.309, -10.615], [-3.857, 0.026, -10.516], [-5.747, 3.285, -10.463], [-7.686, 0.024, -8.33], [-0.015, 6.666, -8.315], [-1.896, 3.332, -8.251], [-3.839, 0.009, -8.178], [-5.758, 3.329, -8.15], [-7.711, -2.202, -7.487], [-9.595, 1.123, -7.481], [-1.9, 1.117, -7.457], [-3.818, 4.434, -7.448], [-5.783, 1.097, -7.446], [-7.693, -2.221, -5.104], [-3.846, 4.442, -5.104], [-5.77, 1.11, -5.104], [0.0, 4.442, -5.104], [-1.923, 1.11, -5.104], [-5.77, -1.11, -4.318], [-1.923, 5.552, -4.318], [-3.846, 2.221, -4.318], [-7.693, 2.221, -4.318], [0.0, 2.221, -4.318], [-5.77, -1.11, -1.963], [-1.923, 5.552, -1.963], [-3.846, 2.221, -1.963], [-7.693, 2.221, -1.963], [0.0, 2.221, -1.963], [-3.846, 0.0, -1.178], [0.0, 6.662, -1.178], [-1.923, 3.331, -1.178], [-5.77, 3.331, -1.178], [-7.693, 0.0, -1.178], [-3.846, 0.0, 1.178], [0.0, 6.662, 1.178], [-1.923, 3.331, 1.178], [-5.77, 3.331, 1.178], [-7.693, 0.0, 1.178], [-1.923, 1.11, 1.963], [-7.693, -2.221, 1.963], [0.0, 4.442, 1.963], [-3.846, 4.442, 1.963], [-5.77, 1.11, 1.963], [-1.923, 1.11, 4.318], [-7.693, -2.221, 4.318], [0.0, 4.442, 4.318], [-3.846, 4.442, 4.318], [-5.77, 1.11, 4.318], [0.0, 2.221, 5.104], [-5.77, -1.11, 5.104], [-7.693, 2.221, 5.104], [-1.923, 5.552, 5.104], [-3.846, 2.221, 5.104], [-7.72, 2.204, 7.444], [-5.772, -1.063, 7.458], [-1.951, 5.514, 7.467], [-3.777, 2.272, 7.47], [-0.022, 2.191, 7.504], [-5.773, 3.35, 8.132], [-3.844, 0.047, 8.229], [-7.708, -0.012, 8.253], [-0.038, 6.594, 8.257], [-1.858, 3.352, 8.461], [-5.781, 3.527, 10.459], [-0.118, 5.723, 10.48], [-3.783, 0.52, 10.554], [-8.063, 0.219, 10.575], [-0.886, 3.349, 10.716], [-3.266, 2.95, 10.714], [-7.546, 2.461, 11.54], [-5.919, 0.683, 11.612], [-8.891, -1.947, 11.613], [-2.238, 5.766, 11.695], [-6.571, -1.51, 11.955], [-1.698, 1.353, 11.84], [-4.262, 4.758, 12.178], [-2.656, 3.197, 13.085], [-0.217, 4.991, 13.568], [-5.732, 2.742, 13.711], [-3.165, 0.503, 14.281], [-0.115, 1.772, 14.428], [-6.181, -1.063, 15.395], [-2.871, 4.172, 15.654], [-1.095, -0.294, 16.243], [-8.951, 0.763, 16.702], [-5.802, 1.866, 16.758], [-3.982, -0.342, 17.053], [-2.164, 1.877, 17.659], [-8.488, -2.508, 17.627], [-6.768, -0.336, 18.28], [-4.962, 4.222, 18.696], [-1.715, 5.24, 18.747], [-9.574, -0.448, 19.345], [-7.816, 1.85, 19.813], [-4.559, 0.839, 19.724], [-2.824, 3.108, 20.168], [-1.074, 0.827, 20.926], [-7.413, -1.556, 20.904]]}}], "notes_on_the_results": {"notes": ["a negative interface energy may mean that the two crystals gain by reacting, or may come from where a free chemical potential was put in its range. The barrier is that of the arrangements found, and another search could give a different one", "the search could add or remove atoms at the chemical potentials given, as if from a reservoir, and the interface energy includes what that gained; had the two crystals been their only source, with pure elements left over, the same cells would give 0.07 J/m², or less if those elements reacted in turn"]}, "run_times": ["structure search with the learned potential PET-MAD, 3 runs (120 to 178 atoms): 371 to 501 s each on 16 vCPUs (Intel Xeon).", "r²SCAN relaxation in our DFT code, 2 runs (120 to 146 atoms): 90 to 311 s each on 16 vCPUs (AMD EPYC).", "r²SCAN single point in our DFT code (146 atoms): 510 s on 16 vCPUs (Intel Xeon).", "r²SCAN single point in our DFT code (120 atoms): 129 s on 16 vCPUs (AMD EPYC)."]}